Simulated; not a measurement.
{"title": "Selective deposition: binding and first reactions of Ru(dmpd)₂ [bis(2,4-dimethylpentadienyl)ruthenium] on amorphous Ta₂O₅ with 4.7 OH per nm²", "notation": "A star marks what is bound to the surface. dmpd is 2,4-dimethylpentadienyl.", "series": [{"series": "Selective deposition: Ru(dmpd)₂ [bis(2,4-dimethylpentadienyl)ruthenium] on each surface", "what_changes": "the surface"}, {"series": "Selective deposition: each precursor on amorphous Ta₂O₅ with 4.7 OH per nm²", "what_changes": "the precursor"}], "method": {"slab": "The slab was cut from a glass that the learned potential PET-MAD-S 1.6 quenched from the melt, and that r²SCAN+rVV10 relaxed to zero stress. Its lower part is held, and carries three split water molecules. That potential placed the water, and annealed the slab, and r²SCAN+rVV10 then chose among several forms. For this record DFT relaxed all but the 49 held atoms of the slab's 102 (Ta₂₄H₁₂O₆₆), in a periodic cell of 11.13 by 11.42 Å at 92° (1.27 nm²) that is 35 Å high.", "dft": "Plane-wave PAW DFT, with a cutoff of 540 eV (around which the plane waves fade out), the Γ point alone, Gaussian smearing of 0.01 eV and a dipole correction. Each gas is one molecule in a box, at the same cutoff. Structures were converged on r²SCAN+rVV10's own forces, to 0.03 eV/Å unless a doubt says otherwise, by our optimiser, in which a learned potential only chooses the next point. Each energy is then a single point with a search for lower electronic states, magnetic ones included. The values in HSE06-D3(BJ), optB88-vdW, rev-vdW-DF2 and ωB97M-V are such single points on r²SCAN+rVV10's structures, and not those methods' own minima or saddles.", "search_for_poses": "Poses of the whole molecule were proposed by the learned potential PET-MAD-S 1.6.0 and another learned potential, from 240 starts and by brief heating. DFT relaxed 6 of the lowest. The bound state is the lowest that stayed whole, of those and of the reactions' own starts, and a lower one may exist.", "search_for_reactions": "The sorts of reaction were chosen by rule, from the molecule's groups and the face's sites. Each was searched with the potential PET-MAD (PET-MAD-S 1.6, learned from r²SCAN without spin), with D3(BJ) added, from many docked starts at a few sites of each kind and from the lowest poses, by climbing from half-made bonds and by driving them. A second search with a learned potential proposed further paths. DFT followed the likeliest paths of the likeliest sorts, going by their tops and by how firmly their products are held. A product is its own path's, where one was joined, and a lower one may lie at another site. A saddle has a negative curvature in DFT, and was followed down on both sides. No barrier was searched for between the gas, the bound state and a path's own start. A lower path, or another reaction altogether, may exist.", "warnings": "The optimiser's points go through the program's interface for dynamics, which can warn of a trajectory's energy whenever the search jumps to an unrelated structure. A real change of electronic state at a given structure shows against its single point, and is then listed as a doubt.", "states": "All of these are r²SCAN+rVV10's, unless a key names another method. An atom's number is its place in the cell, and a bonded neighbour is any atom within about 1.3 times the sum of the covalent radii, which at a saddle can be a mere contact. An imaginary wavenumber is from DFT's curvature along a direction that the optimiser's model gave, so its size is a lower limit. A slab's gap and edges are those of the whole thin slab at its k-points, surface states and underside included, so they aren't the material's own. Where a molecule has no bound empty level, its LUMO is a state of its box. The dipole is the whole cell's, and is positive where its positive end is on top. Lists of vibrations hold the other atoms still, and so can give a smaller imaginary one. Positions are those of the molecule and the atoms that hold it, with the vacuum along +z."}, "known_errors": ["This method's transition states missed our check against measurements: r²SCAN+rVV10 put 18 of 19, mostly of small molecules on silicon and metals, lower against the gas than experiments do, and was off by 0.38 eV on average (76% of their mean size, or 3.7 decades in a rate at 250 °C), and rev-vdW-DF2 by 0.30 eV (59%). A second check judged r²SCAN+rVV10's mean errors by pass marks that we fixed beforehand. Its measurements are mostly of small molecules, and its desorptions mostly of weakly bound ones, near 200 K. The 55 free-energy barriers to desorption from metals were 22% off, mostly too high, which passes, but is no better than guessing one value for all (rev-vdW-DF2 was 30% off, mostly too low, and misses). Without Au and Ag r²SCAN+rVV10's error is 32%, which would miss. The 31 on bare oxides and graphite were 18% off, which passes (rev-vdW-DF2 was 29% off, and misses). The 20 prefactors of desorption were 1.5 decades off, mostly too high, which only just passes, but is no better than guessing one value for all. The 16 free-energy barriers to a first reaction on metals were 26% off, mostly too low, which misses (rev-vdW-DF2 was 26% off, mostly too low, and misses). The 14 free-energy barriers to a layer's decomposition on metals were 51% off, mostly too high, which misses, and is no better than guessing one value for all (rev-vdW-DF2 was 50% off, and misses). The worst was four times too high, in a perfect layer that left its fragments no free site, and 3 more layers gave no value. The 10 chances that a precursor reacts at a collision were 4.2 decades off, too high in 8, which misses, and is no better than guessing one value for all (rev-vdW-DF2 was 4.0 decades off, too high in 8, and misses). About half of those references are our estimates from the dose that saturates a face, whereas the calculation is for its best site. The 12 chances that H₂ or CH₄ reacts at a collision with a metal were 1.6 decades off, too high in 12, which passes (rev-vdW-DF2 was 1.0 decades off, too high in 10, and passes). The 43 full layers' densities were 27% off, which misses. On metals the outcome was right for 42 of 43 molecules that react on heating, and 18 of 27 that leave whole, which misses. Another 5 of its slowest cases hadn't ended. No rate was checked for a precursor of Mo, Ru or Hf, on a native oxide, or for any precursor on a layer.", "In r²SCAN+rVV10, 39 bound states moved by 0.02 eV on average (1% of the binding), and by 0.2 eV at most. The tops of 34 fastest reactions moved by 0.11 eV (11% of the barrier): four were lower by 0.1 to 0.5 eV, and three were higher, the worst by 0.8 and 1.2 eV. Once a slower reaction's top fell by 0.5 eV, which made it the fastest. Both searches share their potentials and their rules for sites, so they can miss the same path.", "Outside the rates, energies are electronic ones, extrapolated to no smearing, with no zero-point, thermal or entropy terms and no spin–orbit coupling. They hold for this slab and coverage, and the slab's size wasn't varied for this case.", "The face is one ideal slab, without steps, defects or impurities other than any that its description names, and it carries one such molecule in each cell.", "These are calculated steps on ideal slabs, and no forecast of whether or where a film grows, even where the methods agree. A rule that we built on such steps called 22 of 50 published cases of selective deposition rightly (44%), where always saying “no selectivity” gets 25.", "The Ta₂O₅ slab isn't in its lowest form. The values here count from the slab as it was prepared, unless they say otherwise."], "doubts": ["This is one patch of 1.3 nm² of one glass, whose sites differ from each other and from other patches'."], "binding": {"value": {"quantity": "adsorption energy, which is negative where it binds. With its sign turned it's the barrier to desorption, if none lies in the way of adsorption", "eV": {"r²SCAN+rVV10": -1.41, "HSE06-D3(BJ)": -1.58, "optB88-vdW": -1.5, "rev-vdW-DF2": -1.12, "ωB97M-V": -1.49}, "agreement": "The slab's 5 methods with dispersion agree on the sign, and span 0.46 eV, or 33% of r²SCAN+rVV10's value."}, "relaxed_poses_above_the_lowest_in_r²SCAN+rVV10_eV": "0.00, 0.06, 0.06, 0.06, 0.10, 0.13. These are the relaxations' own energies, before any search for a lower magnetic state.", "held_by": "no bond or hydrogen bond, going by distances", "shortest_distances_Å": {"its H to the face's Ta": 2.53}, "states": {"the surface alone": {"bonded_neighbours_Å": {"Ta60": "O50 1.83, O53 1.94, O78 1.96, O70 1.96, O69 1.98"}, "bader_charges_e": {"Ta60": 2.98}, "gap_eV": {"r²SCAN+rVV10": 3.77, "HSE06-D3(BJ)": 4.87}, "band_edges_from_the_vacuum_eV": {"r²SCAN+rVV10": {"highest_filled": -6.63, "lowest_empty": -2.87}, "HSE06-D3(BJ)": {"highest_filled": -7.41, "lowest_empty": -2.54}}, "dipole_e_Å": 0.37}, "the free molecule": {"bonded_neighbours_Å": {"Ru103": "10 C at 2.17 to 2.22", "C128": "H138 1.08, H139 1.09, C126 1.42, Ru103 2.19", "H138": "C128 1.08"}, "bader_charges_e": {"Ru103": 0.81, "C128": -0.13, "H138": 0.01}, "homo_lumo_gap_eV": {"r²SCAN+rVV10": 3.61, "HSE06-D3(BJ)": 4.72}}, "the bound molecule": {"bonded_neighbours_Å": {"Ta60": "O50 1.83, O53 1.95, O70 1.96, O78 1.96, O69 1.98", "Ru103": "10 C at 2.18 to 2.23", "C128": "H138 1.08, H139 1.08, C126 1.42, Ru103 2.19", "H138": "C128 1.08"}, "bader_charges_e": {"Ta60": 2.98, "Ru103": 0.79, "C128": -0.19, "H138": 0.02, "sum over the atoms from the gas": 0.1}, "gap_eV": {"r²SCAN+rVV10": 2.27, "HSE06-D3(BJ)": 3.28}, "dipole_e_Å": 0.66}}, "vibrations": {"method": "r²SCAN+rVV10, harmonic, with imaginary wavenumbers written as negative", "moving_atoms": "C14H22Ru", "zero_point_energy_less_the_reactants_eV": 0.06, "wavenumbers_per_cm": [3220, 3201, 3190, 3171, 3124, 3120, 3118, 3115, 3112, 3111, 3108, 3106, 3103, 3083, 3082, 3080, 3079, 3078, 3018, 3014, 3013, 3012, 1520, 1519, 1518, 1511, 1491, 1490, 1487, 1482, 1480, 1477, 1474, 1473, 1459, 1455, 1410, 1402, 1397, 1390, 1390, 1386, 1376, 1370, 1298, 1293, 1203, 1197, 1078, 1076, 1048, 1045, 1040, 1039, 1028, 1026, 1008, 1005, 996, 994, 989, 950, 940, 928, 921, 917, 895, 884, 870, 865, 857, 837, 814, 780, 617, 612, 578, 566, 543, 531, 458, 454, 445, 441, 425, 418, 413, 390, 366, 341, 326, 305, 273, 259, 250, 244, 236, 206, 200, 188, 176, 166, 152, 130, 91, 80, 61, 51, 47, 44, 30]}, "positions_Å": "O50 4.18 -0.21 12.54; O53 1.62 0.87 13.73; Ta60 3.46 0.38 14.12; O69 4.91 0.76 15.42; O70 3.34 -1.34 15.04; O78 3.56 2.29 13.72; Ru103 2.12 2.67 18.42; C104 2.10 4.25 19.92; C105 1.55 3.06 20.48; C106 2.17 2.43 21.70; C107 0.46 2.38 19.86; C108 -0.05 2.63 18.56; C109 -0.94 1.57 17.97; C110 0.36 3.76 17.76; H111 3.04 4.58 20.35; H112 1.47 5.06 19.59; H113 3.23 2.67 21.76; H114 1.70 2.82 22.60; H115 2.06 1.34 21.70; H116 0.15 1.45 20.32; H117 -0.91 1.57 16.88; H118 -1.98 1.74 18.26; H119 -0.67 0.57 18.31; H120 0.36 4.77 18.15; H121 0.08 3.70 16.71; C122 3.92 3.40 17.41; C123 4.32 2.48 18.42; C124 5.28 2.92 19.49; C125 3.77 1.18 18.52; C126 2.70 0.65 17.75; C127 2.11 -0.67 18.19; C128 2.12 1.35 16.66; H129 4.25 4.43 17.57; H130 3.97 3.13 16.36; H131 5.20 3.99 19.69; H132 6.30 2.73 19.13; H133 5.16 2.37 20.43; H134 4.08 0.59 19.38; H135 1.08 -0.76 17.86; H136 2.16 -0.81 19.27; H137 2.66 -1.49 17.71; H138 2.70 1.93 15.96; H139 1.18 0.97 16.27"}, "reactions": [{"sort": "exchange of its dmpd with the face's O–H", "equation": "O–H* + Ru(dmpd)₂ → O–Ru(dmpd)* + Hdmpd", "outcome": "DFT joined no sound path from the reactants to the product. A further search near the proposed top found a saddle.", "doubts": ["Some of these results are doubtful; see the notes after them."], "values": [{"quantity": "barrier, from the bound molecule to the highest saddle", "eV": {"r²SCAN+rVV10": 0.6, "HSE06-D3(BJ)": 0.59, "optB88-vdW": 0.48, "rev-vdW-DF2": 0.47, "ωB97M-V": 0.73}, "agreement": "The slab's 5 methods with dispersion span 0.26 eV, or 43% of r²SCAN+rVV10's value."}, {"quantity": "energy of the highest saddle, from the reactants apart", "eV": {"r²SCAN+rVV10": -0.8, "HSE06-D3(BJ)": -0.98, "optB88-vdW": -1.03, "rev-vdW-DF2": -0.64, "ωB97M-V": -0.76}, "agreement": "The slab's 5 methods with dispersion agree on the sign, and span 0.39 eV, or 49% of r²SCAN+rVV10's value."}, {"quantity": "reaction energy with the by-product in the gas, from the reactants apart", "eV": {"r²SCAN+rVV10": 0.1, "HSE06-D3(BJ)": -0.02, "optB88-vdW": -0.04, "rev-vdW-DF2": 0.24, "ωB97M-V": 0.03}, "agreement": "The slab's 5 methods with dispersion disagree on the sign, and span 0.28 eV, or 280% of r²SCAN+rVV10's value."}], "states": [{"state": "the saddle", "lengths_Å": {"H96–C122": 1.44, "Ru103–O79": 3.24, "O79–H96": 1.35, "Ru103–C122": 2.24, "Ru103–C123": 2.17, "Ru103–C125": 2.23, "Ru103–C126": 2.2, "Ru103–C128": 2.2}, "imaginary_wavenumber_per_cm": 1191, "bonded_neighbours_Å": {"O79": "Ta62 2.00, Ta77 2.05", "H96": "none", "Ru103": "10 C at 2.15 to 2.24", "C122": "H130 1.09, H129 1.09, C123 1.46, Ru103 2.24", "C123": "C125 1.41, C122 1.46, C124 1.50, Ru103 2.17", "C125": "H134 1.09, C123 1.41, C126 1.43, Ru103 2.23", "C126": "C128 1.42, C125 1.43, C127 1.51, Ru103 2.20", "C128": "H138 1.08, H139 1.09, C126 1.42, Ru103 2.20"}, "bader_charges_e": {"O79": -1.23, "H96": 0.37, "Ru103": 0.81, "C122": -0.21, "C123": -0.08, "C125": -0.09, "C126": -0.07, "C128": -0.14}, "gap_eV": {"r²SCAN+rVV10": 2.86, "HSE06-D3(BJ)": 3.91}, "dipole_e_Å": 0.85}, {"state": "the surface after the step", "is": "a minimum", "lengths_Å": {"Ru103–O100": 2.04, "H101–O97": 0.96, "O100–H101": 3.83}, "bonded_neighbours_Å": {"O97": "H101 0.96, Ta76 2.07, Ru103 2.13", "O100": "Ta83 1.81, Ru103 2.04", "H101": "O97 0.96", "Ru103": "O100 2.04, O97 2.13, C108 2.09, C107 2.10, C104 2.11, C110 2.11, C105 2.13"}, "bader_charges_e": {"O97": -1.21, "O100": -1.1, "H101": 0.58, "Ru103": 0.97}, "gap_eV": {"r²SCAN+rVV10": 1.61, "HSE06-D3(BJ)": 2.66}, "band_edges_from_the_vacuum_eV": {"r²SCAN+rVV10": {"highest_filled": -4.44, "lowest_empty": -2.83}, "HSE06-D3(BJ)": {"highest_filled": -5.17, "lowest_empty": -2.51}}, "dipole_e_Å": 0.41, "other_bonds_since_the_reactants": "O97–Ru103 formed"}], "vibrations_at_its_top": {"method": "r²SCAN+rVV10, harmonic, with imaginary wavenumbers written as negative", "moving_atoms": "C14H24ORu", "zero_point_energy_less_the_reactants_eV": -0.08, "wavenumbers_per_cm": [3691, 3261, 3221, 3211, 3173, 3143, 3129, 3124, 3122, 3120, 3116, 3113, 3111, 3109, 3082, 3081, 3072, 3069, 3050, 3019, 3017, 3003, 2998, 1530, 1527, 1521, 1516, 1498, 1489, 1489, 1483, 1481, 1476, 1475, 1468, 1461, 1457, 1418, 1408, 1399, 1394, 1392, 1389, 1380, 1376, 1319, 1303, 1274, 1250, 1215, 1187, 1082, 1078, 1050, 1045, 1044, 1042, 1029, 1022, 1014, 1008, 997, 993, 989, 954, 946, 941, 926, 895, 884, 880, 875, 837, 827, 800, 781, 776, 661, 623, 616, 598, 576, 566, 543, 518, 503, 460, 453, 445, 442, 417, 413, 397, 383, 361, 339, 335, 329, 303, 286, 261, 253, 248, 238, 235, 226, 218, 188, 173, 167, 148, 130, 109, 88, 69, 63, 43, 26, 25, -1189]}, "positions_Å": {"the saddle": "Ta62 8.17 10.18 14.22; Ta77 6.16 11.71 16.04; O79 7.97 10.77 16.12; H96 8.77 10.50 17.18; O97 13.11 16.59 15.75; H98 13.84 15.96 15.77; Ru103 10.43 11.10 18.21; C104 11.66 10.00 16.77; C105 12.51 10.67 17.69; C106 13.47 9.92 18.56; C107 12.41 12.08 17.92; C108 11.40 12.95 17.44; C109 11.35 14.34 18.00; C110 10.39 12.49 16.56; H111 11.71 8.92 16.80; H112 11.48 10.39 15.78; H113 13.18 8.88 18.67; H114 14.45 9.90 18.07; H115 13.58 10.38 19.54; H116 13.07 12.48 18.69; H117 10.31 14.64 18.19; H118 11.74 15.03 17.25; H119 11.94 14.46 18.91; H120 10.64 12.00 15.64; H121 9.52 13.13 16.48; C122 8.79 9.57 18.28; C123 9.82 9.31 19.28; C124 10.47 7.96 19.30; C125 10.18 10.26 20.26; C126 9.84 11.65 20.26; C127 10.62 12.56 21.17; C128 8.90 12.20 19.35; H129 8.69 8.74 17.58; H130 7.82 9.91 18.65; H131 10.69 7.62 18.29; H132 9.79 7.23 19.75; H133 11.40 7.95 19.88; H134 10.98 9.97 20.95; H135 10.69 13.56 20.75; H136 11.63 12.18 21.37; H137 10.10 12.65 22.13; H138 7.95 11.74 19.12; H139 8.87 13.28 19.30", "the surface after the step": "Ta62 8.19 10.17 14.16; Ta77 6.08 11.76 16.07; O79 8.00 10.77 16.18; H96 8.40 10.33 16.93; O97 2.36 5.14 15.77; O100 3.36 7.73 16.76; Ru103 3.42 5.83 17.49; C104 4.39 3.96 17.65; C105 3.22 3.94 18.46; C106 2.09 2.98 18.18; C107 2.96 5.02 19.37; C108 3.72 6.23 19.51; C109 3.06 7.39 20.19; C110 4.96 6.39 18.82; H111 4.35 3.32 16.76; H112 5.38 4.04 18.07; H113 2.17 2.56 17.17; H114 2.15 2.13 18.86; H115 1.11 3.44 18.30; H116 1.96 5.04 19.80; H117 3.35 8.33 19.71; H118 3.36 7.44 21.24; H119 1.97 7.32 20.16; H120 5.76 5.66 18.88; H121 5.30 7.42 18.74"}, "notes_on_the_results": {"doubts": ["Its saddle is that of one stage of the reaction, and wasn't joined to the reactants and the product, so a higher one may lie on the way."]}}], "other_sorts_that_were_searched": [{"sort": "scission of its Ru–dmpd bond", "equation": "Ru(dmpd)₂ → Ru(dmpd)* + dmpd*", "outcome": "In DFT its product fell back, with no barrier."}], "rates": {"about": "Rates are by transition-state theory, from each named method's energies on r²SCAN+rVV10's structures, with a value for each temperature. The spread is the range of the methods' logarithms. rev-vdW-DF2 and optB88-vdW are close kin, so their agreement shows little. Gases are ideal, with their translation, rigid rotation, symmetry number and spin. Calculated vibrations are r²SCAN+rVV10's harmonic ones, of the whole molecule and of the surface's light atoms that it engages. A small imaginary one counts as real, and any under 50 cm⁻¹ is raised to that. Every site is taken to cover 0.2 nm², to match the calculated one, to ignore its neighbours and to trap each molecule that strikes it while it's empty. Desorption follows from that by detailed balance. “At once” marks a constant over kT/h, about 10¹³ s⁻¹, where this theory fails and no spread is given. A reaction's rate is how fast an unreacted site is converted for good, if that were its only reaction. A product can fall back until its by-product leaves, or until a further step uses it up, which is assumed to take a second. Only the time that a site spends unreacted is counted, so a rate can exceed that step's. The rate includes the wait for a molecule, so it can't exceed the collisions, and methods that all reach that limit may still differ on the barrier. Tunnelling, other conformers and a weakly bound molecule's free gliding are left out, so the spread isn't the whole error. These are single steps on an ideal face, and not rates of growth.", "celsius": [150, 250, 350, 450], "gas_pressure_Pa": 10, "log10_collisions_with_a_site_per_second": [4.2, 4.1, 4.1, 4.1], "the_whole_molecule": {"vibrations": "calculated", "entropy_of_adsorption_J_per_mol_K_at_250_C_and_1_bar": -199, "desorption": {"log10_prefactor_per_second_at_250_C": 18.3, "arrhenius_activation_energy_eV_at_250_C": {"r²SCAN+rVV10": 1.28, "rev-vdW-DF2": 0.99, "optB88-vdW": 1.37, "HSE06-D3(BJ)": 1.45, "ωB97M-V": 1.36}, "log10_rate_constant_per_second": {"r²SCAN+rVV10": [3.0, 6.0, 7.9, 9.3], "rev-vdW-DF2": [6.5, 8.8, 10.3, 11.4], "optB88-vdW": [1.9, 5.1, 7.2, 8.7], "HSE06-D3(BJ)": [1.1, 4.4, 6.6, 8.2], "ωB97M-V": [2.1, 5.2, 7.3, 8.8], "spread": [5.4, 4.4, 3.7, 3.2]}}, "log10_share_of_sites_taken_if_it_did_not_react": {"r²SCAN+rVV10": [0.0, -1.9, -3.8, -5.3], "rev-vdW-DF2": [-2.3, -4.6, -6.2, -7.3], "optB88-vdW": [0.0, -1.0, -3.1, -4.6], "HSE06-D3(BJ)": [0.0, -0.4, -2.5, -4.1], "ωB97M-V": [0.0, -1.1, -3.2, -4.7], "spread": [2.3, 4.2, 3.7, 3.2]}}, "reactions": [{"equation": "O–H* + Ru(dmpd)₂ → O–Ru(dmpd)* + Hdmpd", "vibrations": "calculated", "over_its_transition_state_from_the_bound_molecule": {"log10_prefactor_per_second_at_250_C": 12.5, "arrhenius_activation_energy_eV_at_250_C": {"r²SCAN+rVV10": 0.48, "rev-vdW-DF2": 0.35, "optB88-vdW": 0.35, "HSE06-D3(BJ)": 0.46, "ωB97M-V": 0.6}, "log10_rate_constant_per_second": {"r²SCAN+rVV10": [6.9, 8.0, 8.7, 9.2], "rev-vdW-DF2": [8.4, 9.2, 9.7, 10.1], "optB88-vdW": [8.4, 9.2, 9.7, 10.1], "HSE06-D3(BJ)": [7.0, 8.1, 8.8, 9.3], "ωB97M-V": [5.4, 6.7, 7.7, 8.4], "spread": [3.0, 2.5, 2.0, 1.7]}}, "log10_chance_that_a_colliding_molecule_reacts_before_it_leaves": {"r²SCAN+rVV10": [-0.3, -0.2, -0.2, -0.4], "rev-vdW-DF2": [-1.6, -1.1, -0.9, -1.3], "optB88-vdW": [0.0, 0.0, 0.0, 0.0], "HSE06-D3(BJ)": [0.0, 0.0, 0.0, 0.0], "ωB97M-V": [-0.1, 0.0, -0.2, -0.6], "spread": [1.6, 1.1, 0.9, 1.3]}, "log10_rate_per_site_per_second": {"r²SCAN+rVV10": [3.0, 4.0, 3.9, 3.7], "rev-vdW-DF2": [2.5, 3.1, 3.2, 2.8], "optB88-vdW": [3.6, 4.1, 4.1, 4.0], "HSE06-D3(BJ)": [2.6, 4.1, 4.1, 4.0], "ωB97M-V": [2.9, 4.1, 3.9, 3.5], "spread": [1.1, 1.0, 0.9, 1.2]}}]}, "run_times": ["placing of the adsorbate's starts, by geometry alone: 8 s on 4 vCPUs (Intel Xeon).", "relaxations with a learned potential, and not DFT, 2 runs (139 atoms): 1 to 36 s each on one shared H100.", "anneals by molecular dynamics, and relaxations with a learned potential, and not DFT, 2 runs (120 to 139 atoms): 33 to 71 s each on one shared H100.", "search for poses with the learned potential PET-MAD-S 1.6.0 and D3 (139 atoms): 1,438 s on 16 vCPUs (AMD EPYC).", "r²SCAN+rVV10 relaxation, with the learned potential PET-MAD choosing the steps, 11 runs (102 to 139 atoms): 52 to 268 s each on 16 vCPUs (AMD EPYC, Intel Xeon).", "r²SCAN+rVV10 single point, with a search for lower electronic states, 11 runs (102 to 139 atoms): 98 to 676 s each on 16 vCPUs (AMD EPYC, Intel Xeon).", "r²SCAN+rVV10 relaxation of a molecule in the DFT code, with the learned potential PET-MAD choosing the steps (37 atoms): 74 s on 16 vCPUs (AMD EPYC).", "r²SCAN+rVV10 single point of a molecule in the DFT code, with a search for lower electronic states (37 atoms): 79 s on 16 vCPUs (AMD EPYC).", "search for the step's paths with the learned potential PET-MAD and D3(BJ), 2 runs (139 atoms): 8,524 to 9,479 s each on 32 vCPUs (AMD EPYC).", "first guesses at the step's saddles with the learned potential PET-MAD and D3(BJ), 2 runs (139 atoms): 515 to 688 s each on 16 vCPUs (Intel Xeon).", "searches for saddles and their ends with a learned potential, and not DFT, 6 runs (139 atoms): 32 to 1,004 s each on one shared H100.", "turning groups about their bonds, with no energies, 2 runs: 2 to 3 s each on 4 vCPUs (AMD EPYC).", "checks of the proposed structures with the learned potential PET-MAD and D3(BJ), 2 runs (139 atoms): 464 to 533 s each on 8 vCPUs (AMD EPYC).", "r²SCAN+rVV10 search for saddles and their ends in the DFT code, with the learned potential PET-MAD choosing the steps, 2 runs (139 atoms): 6,399 to 11,409 s each on 32 vCPUs (AMD EPYC, Intel Xeon).", "search for the lowest product with the learned potential PET-MAD and D3(BJ) (139 atoms): 470 s on 16 vCPUs (Intel Xeon).", "r²SCAN+rVV10 relaxation of a molecule in the DFT code, with the learned potential PET-MAD choosing the steps (19 atoms): 40 s on 8 vCPUs (Intel Xeon).", "r²SCAN+rVV10 single point of a molecule in the DFT code, with a search for lower electronic states (19 atoms): 80 s on 8 vCPUs (Intel Xeon).", "r²SCAN+rVV10 search near a path's top in the DFT code, with the learned potential PET-MAD choosing the steps (139 atoms): 1,384 s on 16 vCPUs (Intel Xeon).", "rev-vdW-DF2 single point, with a search for lower electronic states, 4 runs (102 to 139 atoms): 52 to 181 s each on 16 vCPUs (AMD EPYC, Intel Xeon).", "optB88-vdW single point, with a search for lower electronic states, 4 runs (102 to 139 atoms): 66 to 588 s each on 16 vCPUs (AMD EPYC, Intel Xeon).", "HSE06-D3(BJ) single point, with a search for lower electronic states, 3 runs (120 to 139 atoms): 744 to 1,947 s each on 16 vCPUs (Intel Xeon).", "ωB97M-V single point, with a search for lower electronic states, 2 runs (139 atoms): 2,937 to 4,411 s each on 16 vCPUs (Intel Xeon).", "rev-vdW-DF2 single point of a molecule in the DFT code, with a search for lower electronic states (37 atoms): 30 s on 16 vCPUs (AMD EPYC).", "optB88-vdW single point of a molecule in the DFT code, with a search for lower electronic states (37 atoms): 22 s on 16 vCPUs (AMD EPYC).", "HSE06-D3(BJ) single point of a molecule in the DFT code, with a search for lower electronic states (37 atoms): 9 s on one H200.", "ωB97M-V single point of a molecule in the DFT code, with a search for lower electronic states (37 atoms): 17 s on one H200.", "rev-vdW-DF2 single point of a molecule in the DFT code, with a search for lower electronic states (19 atoms): 46 s on 8 vCPUs (Intel Xeon).", "optB88-vdW single point of a molecule in the DFT code, with a search for lower electronic states (19 atoms): 47 s on 8 vCPUs (Intel Xeon).", "HSE06-D3(BJ) single point of a molecule in the DFT code, with a search for lower electronic states (19 atoms): 63 s on 8 vCPUs (Intel Xeon).", "ωB97M-V single point of a molecule in the DFT code, with a search for lower electronic states (19 atoms): 216 s on 8 vCPUs (Intel Xeon).", "HSE06-D3(BJ) single point, with a search for lower electronic states (102 atoms): 20 s on one H200.", "ωB97M-V single point, with a search for lower electronic states (102 atoms): 54 s on one H200.", "a run of the DFT code that needed more memory (120 atoms): 1,356 s on 16 vCPUs (AMD EPYC).", "ωB97M-V single point, with a search for lower electronic states (120 atoms): 2,709 s on 32 vCPUs (Intel Xeon).", "r²SCAN+rVV10 force constants by finite differences in the DFT code, 16 runs (37 to 139 atoms): 460 to 4,347 s each on 16 vCPUs (AMD EPYC, Intel Xeon).", "r²SCAN+rVV10 force constants by finite differences in the DFT code (19 atoms): 2,091 s on 8 vCPUs (Intel Xeon)."]}